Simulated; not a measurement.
{"formula": "Gd2Ir2Cu", "space_group": "Immm", "property": "Mössbauer parameters", "of": {"nucleus": "155Gd"}, "method": {"name": "r²SCAN", "program": "dft", "known_error": "In our tests its isomer shifts missed 17 measured ones by 0.02 mm/s on average, of a range of 0.7."}, "notes": ["The parameters are for atoms at rest. Velocities are for the γ ray of 86.5 keV. The coupling is eQVzz, for the ground level's tabulated quadrupole moment Q of +1270 mb (Stone, IAEA, INDC(NDS)-0833, 2021).", "The isomer shift is against a source in SmPd₃, from the density at the nucleus by a straight line that is fitted to the measured shifts of 17 sites. Thirteen of those sites are in closely related silicides, and none is in an oxide. In our tests on three metals, Vzz was 0.4 to 1.6 times the measured one.", "Spin–orbit coupling is left out, which can move the gradients at and beside Gd and Ir. In our tests it moved some heavy elements' by next to nothing, and Bi's in Bi₂Se₃ by over half.", "The gradients are those of the magnetic state, whose order, uneven filling of the orbitals or slight distortion can give a site a gradient or an asymmetry that the structure's symmetry forbids.", "Where the asymmetry is near 1, the signs and Vzz's axis say little.", "The remaining notes are on the crystal's structure and ground state.", "r²SCAN can choose the wrong magnetic order in a metal."], "structure": {"cell": {"a": 4.199, "b": 5.697, "c": 8.258}, "sites": [["Gd", "4i", 0, 0, 0.2969], ["Ir", "4g", 0, 0.2654, 0], ["Cu", "2b", 0, 0.5, 0.5]], "relaxed_in": "r²SCAN", "starting_structure": "a guess, made by putting other elements into another crystal's structure, and relaxing or resizing it with learned potentials"}, "values": {"sites": {"Gd": {"isomer_shift_mm_per_s": 0.13, "quadrupole_coupling_mm_per_s": -5.86, "Vzz_1e21_V_per_m2": -13.3, "asymmetry": 0.86, "Vzz_axis": "along c"}}}, "ground_state": {"method": "r²SCAN", "program": "dft", "energy_above_hull_meV_per_atom": 0, "magnetic_order": "ferromagnetic"}, "notes_on_the_results": {"notes": ["No hyperfine field is given, since in our tests at Eu and Gd its contact part was 3 to 8 times the whole measured field."]}, "run_times": {"this_property": ["r²SCAN single point with electric field gradients, 2 runs (5 atoms, spin-polarised): 71 s (1,944 k-points) and 3.0 min (4,000 k-points) on 16 vCPUs (Intel Xeon)."]}}